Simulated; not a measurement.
{"material": "amorphous Hf₆₈Ti₃₂ oxide", "family": "amorphous high-κ oxides", "design": {"base": "Hf", "second": "Ti", "second_percent": 32, "third": null, "third_percent": 0, "fourth": null, "fourth_percent": 0, "nitrogen": 0}, "nominal_atomic_percent": {"Hf": 22.67, "O": 66.67, "Ti": 10.67}, "method": "One cell of this glass, which learned potentials quenched from the melt and DFT then relaxed. One cell's values scatter about the glass's. Springs kept the hot anions from pairing. So fast a quench leaves more disorder than a real glass has, and the composition may really crystallise or unmix. VASP then calculated the cells in r²SCAN+rVV10 at one k-point, without spin. A cell counts as relaxed if no force is over 0.15 eV/Å. A learned potential proposes how the ions follow a strain or a field, and directions in which it slides are pinned. That can leave one cell's modulus a fifth too high. The moduli are Voigt's averages, an upper bound. Neighbours are counted within 1.32 times the cation's usual distance to its three nearest anions, and their means are over the cations. The mean bond length averages each kind of bond's median. The formation energy is from the elements' crystals and molecules, whose runs had their own cutoff and k-meshes, with no correction. The electrons' responses are plain r²SCAN's. The spectrum is of independent electrons on a finer mesh, with the empty bands raised by HSE06's shift. Tauc's line is fitted where α is 30,000 to 200,000 per cm, and no gap is given where it ends well below the cells' lowest transitions. The index is at 633 nm, from ε∞ in a finite field, with that spectrum's dispersion.", "check_against_measurements": {"summary": "Against measurements on dense films and bulk glasses of oxides and oxynitrides, this method's mean error, and its root-mean-square error in a change, were: density 1% low and 5% (45 cases); Young's modulus 18% low and 21% (29 cases); index 1% high and 3% (34 cases); dielectric constant κ 3% low and 37% (76 cases); Tauc gap 13% low and 23% (31 cases, and 1 with no value). Over amorphous materials of all sorts, they were 1% high and 2% for 50 bond lengths, and 1% high and 13% for 53 coordination numbers. No formation energy or thermal conductivity was compared.", "properties": {"density": {"bar": "met", "least_change_taken_as_resolved": "12%"}, "Young's modulus": {"bar": "missed, with an error in a change of 21% (23% among films), against a bar of 11% and 64% for predicting no change", "least_change_taken_as_resolved": "26%"}, "refractive index": {"bar": "missed, with an error in a change of 4.1% among films, against a bar of 3.5% and 19% for predicting no change", "least_change_taken_as_resolved": "7%"}, "dielectric constant κ": {"bar": "missed, with an error in a change of 37% (45% among films), against a bar of 15% and 90% for predicting no change", "least_change_taken_as_resolved": "57%"}, "Tauc gap": {"bar": "missed, with an error in a change of 23%, against a bar of 9% and 39% for predicting no change", "least_change_taken_as_resolved": "26%"}, "mean bond length": {"bar": "missed, with an error in a change of 2.7% among films, against a bar of 2% and 22% for predicting no change", "least_change_taken_as_resolved": "4%"}, "mean coordination number": {"bar": "missed, with an error in a change of 13% (15% among films), against a bar of 10% and 69% for predicting no change", "least_change_taken_as_resolved": "17%"}}}, "atoms_in_the_cell": {"Hf": 23, "O": 68, "Ti": 11}, "density_g_per_cm3": 7.692, "youngs_modulus_gpa": 141.327, "mean_coordination": 6.118, "mean_bond_length_angstrom": 2.067, "formation_energy_ev_per_atom": -3.597, "bulk_modulus_gpa": 129.823, "shear_modulus_gpa": 53.591, "failures": [], "structure_from_the_learned_potential": {"cubic_cell_side_angstrom": 10.826, "positions_angstrom": {"Hf": [[7.768, 5.537, 7.087], [4.6, 2.981, 2.501], [1.226, 7.847, 3.048], [0.723, 10.468, 5.263], [8.867, 6.61, 1.935], [4.462, 2.738, 8.969], [7.418, 3.867, 4.211], [2.978, 7.857, 5.83], [5.829, 8.849, 6.659], [2.091, 4.423, 0.675], [8.334, 9.527, 0.825], [4.308, 4.253, 5.994], [1.666, 2.535, 4.06], [6.08, 8.707, 3.386], [5.128, 10.486, 10.811], [8.97, 0.851, 4.002], [3.643, 6.401, 8.599], [6.913, 7.552, 9.621], [0.58, 7.094, 10.709], [3.4, 0.438, 7.145], [9.575, 4.407, 9.654], [7.512, 2.075, 1.16], [9.057, 2.08, 7.282]], "O": [[10.077, 5.692, 0.527], [8.509, 9.02, 9.655], [9.141, 6.844, 6.274], [3.923, 4.527, 8.108], [2.336, 0.869, 5.456], [0.212, 3.949, 3.887], [6.074, 9.427, 8.793], [10.727, 6.193, 8.848], [8.595, 0.354, 1.911], [0.729, 8.8, 9.592], [0.588, 5.719, 5.992], [6.322, 7.083, 7.64], [9.417, 0.454, 8.577], [3.643, 9.16, 10.085], [10.397, 6.841, 3.432], [4.522, 0.733, 9.138], [1.67, 8.594, 1.124], [5.89, 3.707, 10.05], [4.672, 8.618, 4.886], [3.806, 9.094, 7.239], [4.809, 2.395, 6.868], [7.119, 8.106, 5.099], [1.426, 10.426, 7.334], [1.8, 6.186, 1.756], [2.006, 7.3, 7.647], [7.763, 9.637, 6.938], [5.204, 10.812, 6.254], [0.237, 1.064, 3.714], [8.386, 2.535, 2.978], [1.095, 8.385, 5.261], [2.48, 3.392, 2.369], [5.221, 7.087, 2.552], [6.372, 4.705, 5.86], [3.026, 0.243, 0.862], [9.94, 8.207, 1.014], [7.967, 2.147, 5.418], [8.931, 4.357, 5.642], [2.587, 3.593, 5.4], [1.033, 0.485, 9.832], [6.463, 3.873, 1.963], [7.324, 6.267, 0.612], [8.173, 6.053, 9.057], [2.288, 5.986, 10.046], [7.208, 0.426, 10.503], [8.547, 3.197, 10.809], [10.077, 0.91, 5.984], [4.475, 4.748, 3.836], [0.526, 3.564, 10.644], [5.164, 6.435, 10.001], [8.37, 5.424, 3.437], [8.317, 3.841, 8.055], [2.523, 2.059, 8.071], [5.674, 2.582, 4.284], [4.188, 4.809, 1.209], [9.629, 9.668, 4.484], [2.962, 2.996, 10.325], [6.985, 0.059, 4.334], [3.988, 6.268, 6.437], [4.891, 9.94, 2.279], [7.88, 8.351, 2.483], [6.414, 8.906, 0.442], [10.234, 8.849, 7.186], [5.443, 1.579, 1.205], [2.778, 6.978, 3.933], [1.902, 9.794, 3.441], [7.191, 1.249, 7.633], [10.635, 2.915, 8.4], [3.498, 1.446, 3.349]], "Ti": [[10.204, 5.291, 4.655], [3.841, 6.021, 2.744], [0.231, 6.981, 7.222], [0.025, 10.071, 8.437], [6.255, 1.305, 5.585], [2.102, 9.79, 10.632], [5.916, 5.05, 0.388], [3.276, 10.678, 2.618], [1.284, 2.259, 9.393], [7.577, 10.594, 8.708], [8.782, 8.655, 5.78]]}}, "structure_relaxed_by_dft": {"cubic_cell_side_angstrom": 10.728, "positions_angstrom": {"Hf": [[7.621, 5.496, 7.007], [4.471, 2.872, 2.495], [1.066, 7.833, 2.995], [0.673, 10.281, 5.32], [8.859, 6.433, 1.999], [4.374, 2.804, 8.954], [7.235, 3.717, 4.103], [2.919, 7.906, 5.609], [5.791, 8.753, 6.546], [2.054, 4.442, 0.697], [8.503, 9.38, 0.899], [4.187, 4.335, 5.896], [1.627, 2.354, 4.038], [6.143, 8.734, 3.277], [5.108, 10.449, 0.021], [8.881, 0.728, 3.869], [3.708, 6.51, 8.448], [6.851, 7.523, 9.605], [0.611, 6.967, 10.476], [3.314, 0.41, 7.162], [9.458, 4.44, 9.509], [7.475, 2.068, 1.099], [8.924, 2.217, 7.045]], "O": [[9.946, 5.682, 0.442], [8.599, 9.017, 9.623], [9.08, 6.696, 6.195], [3.995, 4.599, 8.024], [2.246, 0.89, 5.516], [0.074, 3.658, 3.879], [6.088, 9.354, 8.754], [10.661, 6.134, 8.709], [8.762, 0.408, 1.697], [0.735, 8.804, 9.697], [0.594, 5.446, 5.983], [6.096, 6.996, 7.629], [9.326, 0.532, 8.376], [3.603, 9.094, 10.057], [10.383, 6.51, 3.44], [4.48, 0.774, 9.022], [1.814, 9.157, 1.527], [5.812, 3.705, 10.06], [4.716, 8.547, 4.762], [3.8, 9.001, 7.166], [4.7, 2.433, 6.847], [7.068, 7.882, 5.064], [1.394, 10.269, 7.367], [1.702, 6.369, 1.547], [2.008, 7.273, 7.526], [7.673, 9.596, 6.793], [5.126, 0.012, 6.105], [0.351, 0.762, 3.58], [8.325, 2.458, 2.929], [0.88, 8.068, 5.322], [2.387, 3.389, 2.383], [5.303, 6.969, 2.426], [6.274, 4.54, 5.823], [3.114, 0.455, 0.75], [10.165, 8.081, 1.274], [7.737, 1.948, 5.267], [8.813, 4.092, 5.701], [2.552, 3.534, 5.296], [0.937, 0.582, 9.767], [6.376, 3.811, 2.024], [7.322, 6.22, 0.608], [8.117, 6.125, 8.909], [2.349, 5.954, 9.886], [7.122, 0.556, 10.314], [8.476, 3.291, 0.029], [9.968, 0.981, 5.788], [4.499, 4.715, 3.796], [0.493, 3.629, 10.493], [5.138, 6.444, 10.006], [8.26, 5.301, 3.512], [8.084, 3.839, 8.048], [2.477, 2.105, 8.005], [5.484, 2.458, 4.254], [4.102, 4.768, 1.229], [9.624, 9.454, 4.393], [2.893, 3.019, 10.262], [7.097, 10.444, 3.823], [3.919, 6.306, 6.255], [4.69, 9.747, 2.173], [7.966, 8.161, 2.476], [6.509, 8.936, 0.564], [10.088, 8.802, 7.138], [5.429, 1.536, 1.222], [2.667, 6.876, 3.806], [2.182, 9.456, 3.97], [7.069, 1.356, 7.575], [10.481, 2.981, 8.226], [3.338, 1.302, 3.248]], "Ti": [[10.09, 5.041, 4.67], [3.889, 6.022, 2.72], [0.291, 6.876, 7.012], [10.658, 9.946, 8.457], [5.99, 1.525, 5.867], [2.127, 9.918, 10.599], [5.858, 5.072, 0.483], [3.072, 10.388, 2.535], [1.193, 2.328, 9.264], [7.536, 10.587, 8.631], [8.697, 8.512, 5.69]]}}, "run_times": ["melt and quench on the learned potential PET-MAD-S 1.6 (with VASP's single points, to correct its pressure), 6 runs (99 to 102 atoms): 4,919 to 9,032 s each on 4 vCPUs (AMD EPYC, Intel Xeon).", "r²SCAN+rVV10 relaxation in VASP, 6 runs (99 to 102 atoms): 521 to 6,483 s each on 16 vCPUs (AMD EPYC, Intel Xeon).", "r²SCAN response to a field in VASP, 4 runs (99 to 102 atoms): 925 to 1,988 s each on 16 vCPUs (AMD EPYC, Intel Xeon).", "r²SCAN+rVV10 force constants in VASP, 4 runs (99 to 102 atoms): 646 to 1,342 s each on 16 vCPUs (AMD EPYC, Intel Xeon).", "r²SCAN+rVV10 elastic constants in VASP, 6 runs (99 to 102 atoms): 1,114 to 1,790 s each on 16 vCPUs (AMD EPYC, Intel Xeon).", "HSE06 levels in VASP, 4 runs (99 to 102 atoms): 231 to 482 s each on 16 vCPUs (AMD EPYC, Intel Xeon).", "r²SCAN optical spectrum in VASP, 4 runs (99 to 102 atoms): 630 to 937 s each on 16 vCPUs (AMD EPYC, Intel Xeon)."]}